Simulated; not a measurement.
{"formula": "Na3Cd2PdO6", "space_group": "C2/m", "property": "magnetic ground state among collinear orders", "method": {"name": "r²SCAN", "program": "dft", "known_error": "On oxides and halides that come out as metals without a U in our tests, it told rightly whether a magnet has a net moment or is an antiferromagnet in 25 of 44, and gave moments to 32 of 38 that have no magnetic order. Its competing phases and elements may have used any of our builds. Put on one zero, their energies agreed within 0.13 meV per atom in nine of ten, but about one magnetic run in fifty ended in another state."}, "notes": ["The moments are spins alone, and a site's is that within a sphere whose radius is about 0.4 of its atom's shortest bond.", "A label such as O1 counts that element's sites, in the structure's order.", "Without a U, r²SCAN can turn an insulating oxide or halide with moments into a metal.", "r²SCAN can give a metal moments that are too large, or that the real one lacks, and can choose the wrong order."], "caution": "Some of these results are doubtful; see the notes after them.", "values": {"magnetic_order": "ferromagnetic", "kind_of_order_is_decided_in_this_method": true, "net_moment_μB_per_formula_unit": 1.0, "magnetisation_T": 0.08, "site_moments_μB": {"Cd": 0.03, "Pd": 0.15, "O1": 0.16, "O2": 0.11}, "spin_polarisation_at_fermi_level_percent": -99, "whole_band_gap_of_the_insulating_spin_eV": 2.15, "list_of_orders": [{"order": "parallel spins", "energy_meV_per_magnetic_atom": 0}, {"order": "spins opposed in all of the O1–O1 pairs at 3.39 Å and all at 5.38 Å", "energy_meV_per_magnetic_atom": 23}, {"order": "spins opposed in none of the O1–O1 pairs at 3.39 Å and all at 5.38 Å", "energy_meV_per_magnetic_atom": 24}, {"order": "no moments", "energy_meV_per_magnetic_atom": 47}]}, "structure": {"cell": {"a": 5.652, "b": 9.75, "c": 5.649, "beta": 110.07}, "sites": [["Na", "2a", 0, 0, 0], ["Na", "4g", 0, 0.3331, 0], ["Cd", "4h", 0, 0.1677, 0.5], ["Pd", "2d", 0, 0.5, 0.5], ["O", "4i", 0.2759, 0, 0.709], ["O", "8j", 0.2202, 0.3515, 0.718]], "relaxed_in": "r²SCAN", "starting_structure": "a calculated one from the Alexandria database"}, "ground_state": {"method": "r²SCAN", "program": "dft", "energy_above_hull_meV_per_atom": 22}, "notes_on_the_results": {"notes": ["By their coarse meshes of k-points, the list's energies can be several meV off.", "The polarisation is averaged over about 0.1 eV, and is negative since it favours the minority spin.", "This is the lowest state found from 13 collinear starts. The list's distances and energies, per Pd, are from rougher runs with fewer k-points, on the structure relaxed from parallel spins. With the two compared states relaxed and with the full k-points, the best other state lies 18.9 meV per Pd higher.", "The ground state's Fermi level lies about 0.4 eV below a gap of about 1.7 eV, with 1 hole between them for every 12 atoms. It is a half-metal, with its gap in the majority spin."]}}